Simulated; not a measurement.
{"material": "Hf₂Cu on In₂AsP(001)", "family": "metallic compounds on III–V and II–VI semiconductors", "design": {"semiconductor": "In2AsP", "face": "(001)", "contact": "Hf2Cu"}, "name": "Hf₂Cu on In₂AsP(001)", "semiconductor": "In2AsP", "semiconductor_face": "(001)", "contact": "Hf2Cu", "contact_structure": "relaxed from COD 1524980", "contact_space_group": "I4/mmm", "spin": "none, so any magnetic order is left out", "terminating_element": null, "segregated_element": null, "method": "Periodic cells of alternating semiconductor and contact, each with two interfaces and its own orientation of the contact, which takes the strain. The learned potential PET-MAD chose each cell's endings and arrangement. Our DFT code then relaxed all but the semiconductor's middle in r²SCAN (PAW, 480 eV). A barrier joins r²SCAN's Fermi level to the bulk's HSE06 band edges through the electrostatic potential in that middle, with spin–orbit coupling in the valence edge. It and the interface energy are means of the cell's two interfaces. The interface energy is against the bulk semiconductor and the strained contact, whose strain energy is the learned potential's, at the chemical potentials given, and against the pure element for any added atoms. A relaxation has settled once its forces are under 0.12 eV/Å and the next step promises under 0.03 eV, or once they are under 0.35 eV/Å and two steps have gained under 0.03 eV.", "check_against_measurements": {"summary": "This method failed its comparison with measurements on such contacts. Against 47 published barriers of cleanly laid contacts on III–V crystals, nearly all pure metals and two on an antimony-covered face, it was 0.30 eV off (root mean square), and 0.19 eV too low on average. The difference between two contacts on one crystal was 0.22 eV off, which is worse than the 0.17 eV of predicting none, though the difference between two semiconductors under one metal did beat that. These compounds, the ordered alloys and interface energies are unchecked. So these values are this method's, and aren't known to be a real contact's.", "properties": {}}, "notes": ["arsenic's chemical potential is against its layers as r²SCAN relaxed them, which lie much further apart than in grey arsenic", "every interface is clean and at 0 K; the search lets the outer 3 to 4 Å of each crystal mix, which for a reactive metal can take up most or all of the contact, as that may be only 11 Å thick", "the search is short and can miss the lowest arrangement, and the barriers have no image lowering or band bending", "the k-mesh is shifted to leave out the zone's centre, so states at a band's very edge aren't sampled; a negative barrier means that the Fermi level lies in the band, and its size is rough", "VASP supplied the band edges' small steps from the k-mesh to the true extrema, and the spin–orbit shift", "In₂AsP is an ordered crystal, which stands for the alloy with equal parts"], "caution": "Some of these results are doubtful; see the notes after them.", "electron_barrier_eV": -0.23, "hole_barrier_eV": 0.98, "hse06_band_gap_eV": 0.75, "interface_energy_J_per_m2": -0.11, "values_are": "means over the cells", "cells_without_a_result": 0, "barrier_standard_error_eV": 0.09, "barrier_standard_error_is": "from these cells' scatter", "chemical_potentials_against_the_elements_eV": {"In": -0.25, "As": -0.5, "P": -0.5, "Hf": -0.12, "Cu": -0.23}, "cells": [{"contact_face": "(001)", "contact_strains_percent": [0.2, 0.2], "area_angstrom2": 90.2, "formula": "As25Cu18Hf52In40P22", "electron_barrier_eV": -0.03, "hole_barrier_eV": 0.78, "interface_energy_J_per_m2": -0.16, "rough_electron_barriers_at_the_semiconductors_upper_and_lower_faces_from_the_field_in_its_middle_eV": [-0.14, 0.07], "k_mesh": [4, 4, 1], "largest_force_eV_per_angstrom": 0.098, "relaxation_settled": true, "thickest_mixed_layer_angstrom": 3.4, "contact_atoms": 70, "contact_atoms_over_3.6_angstrom_from_the_semiconductors": 35, "structure_from_the_learned_potential": {"lattice_angstrom": [[-8.495, 4.248, 0.0], [-4.247, -8.496, 0.0], [1.14, -3.991, 40.259]], "species": ["Hf", "Hf", "Hf", "Hf", "Hf", "Hf", "Hf", "Hf", "Hf", "As", "As", "Hf", "Hf", "Hf", "Hf", "Hf", "Hf", "Hf", "As", "As", "As", "P", "In", "Hf", "In", "In", "In", "In", "P", "P", "P", "P", "P", "In", "In", "In", "In", "In", "As", "As", "As", "As", "As", "In", "In", "In", "In", "In", "P", "P", "P", "P", "P", "In", "In", "In", "In", "In", "As", "As", "As", "As", "As", "In", "In", "In", "In", "In", "P", "P", "P", "P", "P", "In", "In", "In", "In", "In", "As", "As", "As", "As", "As", "In", "In", "In", "In", "In", "P", "P", "P", "P", "P", "In", "In", "In", "In", "In", "As", "As", "As", "As", "Hf", "Hf", "P", "Hf", "Hf", "Hf", "Hf", "Hf", "Hf", "As", "Hf", "Hf", "Hf", "Hf", "Hf", "Hf", "Hf", "Hf", "Hf", "Cu", "Cu", "Cu", "Cu", "Cu", "Cu", "Cu", "Cu", "Cu", "Hf", "Hf", "Hf", "Hf", "Hf", "Hf", "Hf", "Hf", "Hf", "Hf", "Hf", "Hf", "Hf", "Hf", "Hf", "Hf", "Hf", "Hf", "Cu", "Cu", "Cu", "Cu", "Cu", "Cu", "Cu", "Cu", "Cu"], "cartesian_positions_angstrom": [[-6.049, 0.043, -15.759], [-7.373, -2.753, -15.755], [-10.308, -1.262, -15.663], [-8.919, -5.612, -15.614], [-8.897, 1.484, -15.604], [-11.733, -4.195, -15.563], [-3.104, -1.321, -15.413], [-4.584, -4.289, -15.368], [-6.017, -7.075, -15.245], [-9.468, -3.31, -14.121], [-6.797, 2.032, -13.908], [-5.386, -1.978, -13.612], [-8.135, -0.703, -13.551], [-2.339, -3.497, -13.361], [-4.31, 0.805, -13.399], [-7.018, -4.764, -13.414], [-3.602, -6.496, -13.246], [-0.669, -0.893, -13.132], [-4.658, -4.169, -12.399], [-6.208, -7.182, -12.355], [-6.176, -0.355, -11.617], [-11.65, -4.053, -11.413], [-8.992, -3.969, -11.336], [-6.636, 2.136, -10.809], [-10.606, -1.218, -10.626], [-1.931, -2.3, -10.601], [-6.155, -2.601, -10.116], [-6.417, -5.672, -10.084], [-8.554, -2.198, -9.112], [-4.536, 2.152, -9.144], [-4.146, -6.244, -9.022], [-8.407, 2.074, -8.976], [-3.957, -2.132, -8.927], [-8.548, -4.279, -7.546], [-8.495, -0.044, -7.549], [-4.217, -4.221, -7.47], [-4.259, 0.057, -7.592], [0.017, 0.042, -7.594], [-10.618, -4.248, -6.001], [-10.618, 0.0, -6.001], [-6.371, -4.248, -6.001], [-6.371, 0.0, -6.001], [-2.124, 0.0, -6.001], [-6.371, 2.124, -4.453], [-10.618, -2.124, -4.453], [-6.371, -6.372, -4.453], [-6.371, -2.124, -4.453], [-2.124, -2.124, -4.453], [-8.495, -6.372, -3.0], [-8.495, -2.124, -3.0], [-4.247, -6.372, -3.0], [-4.247, -2.124, -3.0], [-8.495, 2.124, -3.0], [-8.495, -4.248, -1.547], [-8.495, 0.0, -1.547], [-4.247, -4.248, -1.547], [-4.247, 0.0, -1.547], [0.0, 0.0, -1.547], [-10.618, -4.248, 0.0], [-10.618, 0.0, 0.0], [-6.371, -4.248, 0.0], [-6.371, 0.0, 0.0], [-2.124, 0.0, 0.0], [-6.371, 2.124, 1.548], [-10.618, -2.124, 1.548], [-6.371, -6.372, 1.548], [-6.371, -2.124, 1.548], [-2.124, -2.124, 1.548], [-8.495, -6.372, 3.001], [-8.495, -2.124, 3.001], [-4.247, -6.372, 3.001], [-4.247, -2.124, 3.001], [-8.495, 2.124, 3.001], [-8.495, -4.248, 4.454], [-8.495, 0.0, 4.454], [-4.247, -4.248, 4.454], [-4.247, 0.0, 4.454], [0.0, 0.0, 4.454], [-10.618, -4.248, 6.001], [-10.618, 0.0, 6.001], [-6.371, -4.248, 6.001], [-6.371, 0.0, 6.001], [-2.124, 0.0, 6.001], [-6.43, 2.097, 7.52], [-10.584, -2.101, 7.517], [-6.446, -6.391, 7.548], [-6.295, -2.107, 7.498], [-2.104, -2.119, 7.59], [-8.41, -1.98, 8.918], [-4.253, -6.333, 8.944], [-4.361, 1.93, 9.014], [-4.245, -2.003, 9.059], [-8.469, 2.02, 9.118], [-8.519, -4.248, 10.019], [-12.498, -4.226, 10.312], [-4.38, -4.188, 10.338], [-8.064, -0.092, 10.732], [-4.804, -0.038, 10.781], [-10.374, -3.231, 11.657], [-6.585, -4.991, 11.684], [-1.367, -0.34, 12.429], [-2.837, -3.53, 12.559], [-6.563, -0.354, 13.352], [-8.727, -4.68, 13.395], [-6.368, 2.148, 13.479], [-10.128, -1.411, 13.622], [-8.984, 1.598, 13.554], [-3.627, -1.132, 13.561], [-5.251, -3.82, 13.728], [-6.306, -6.65, 13.76], [-11.853, -3.984, 13.775], [-7.692, -2.515, 14.478], [-4.416, 1.127, 15.441], [-2.759, -3.278, 15.574], [-1.481, -0.458, 15.588], [-4.151, -6.052, 15.758], [-8.44, -0.334, 15.93], [-5.499, -1.718, 15.913], [-7.131, 2.427, 15.944], [-9.875, -3.269, 16.022], [-7.024, -4.721, 16.014], [-9.167, -5.529, 17.542], [-7.677, -2.484, 17.674], [-6.202, 0.383, 17.574], [-6.402, -6.989, 17.293], [-4.785, -3.894, 17.414], [-3.391, -1.012, 17.419], [-12.256, -3.95, 17.382], [-10.657, -0.942, 17.522], [-9.373, 1.837, 17.479], [-9.929, -3.213, 19.154], [-8.47, -0.326, 19.153], [-7.088, 2.491, 19.178], [-7.015, -4.662, 19.232], [-5.575, -1.798, 19.251], [-4.142, 1.011, 19.232], [-4.266, -6.054, 19.159], [-2.834, -3.165, 19.199], [-1.397, -0.358, 19.23], [-9.223, -5.306, 21.276], [-7.808, -2.469, 21.251], [-6.375, 0.366, 21.265], [-6.292, -6.757, 21.366], [-4.882, -3.946, 21.337], [-3.462, -1.101, 21.388], [-12.007, -3.912, 21.343], [-10.593, -1.072, 21.274], [-9.16, 1.745, 21.301], [-4.302, 1.05, 22.888], [-7.12, -4.567, 22.901], [-5.696, -1.731, 22.882], [-1.246, -0.588, 23.157], [-3.937, -6.15, 23.172], [-2.568, -3.216, 23.115], [-7.155, 2.41, 23.074], [-9.964, -3.122, 23.042], [-8.486, -0.294, 23.025]]}, "structure_relaxed_in_r2scan": {"lattice_angstrom": [[-8.495, 4.248, 0.0], [-4.247, -8.496, 0.0], [1.107, -4.004, 40.388]], "species": ["Hf", "Hf", "Hf", "Hf", "Hf", "Hf", "Hf", "Hf", "Hf", "As", "As", "Hf", "Hf", "Hf", "Hf", "Hf", "Hf", "Hf", "As", "As", "As", "P", "In", "Hf", "In", "In", "In", "In", "P", "P", "P", "P", "P", "In", "In", "In", "In", "In", "As", "As", "As", "As", "As", "In", "In", "In", "In", "In", "P", "P", "P", "P", "P", "In", "In", "In", "In", "In", "As", "As", "As", "As", "As", "In", "In", "In", "In", "In", "P", "P", "P", "P", "P", "In", "In", "In", "In", "In", "As", "As", "As", "As", "As", "In", "In", "In", "In", "In", "P", "P", "P", "P", "P", "In", "In", "In", "In", "In", "As", "As", "As", "As", "Hf", "Hf", "P", "Hf", "Hf", "Hf", "Hf", "Hf", "Hf", "As", "Hf", "Hf", "Hf", "Hf", "Hf", "Hf", "Hf", "Hf", "Hf", "Cu", "Cu", "Cu", "Cu", "Cu", "Cu", "Cu", "Cu", "Cu", "Hf", "Hf", "Hf", "Hf", "Hf", "Hf", "Hf", "Hf", "Hf", "Hf", "Hf", "Hf", "Hf", "Hf", "Hf", "Hf", "Hf", "Hf", "Cu", "Cu", "Cu", "Cu", "Cu", "Cu", "Cu", "Cu", "Cu"], "cartesian_positions_angstrom": [[-6.019, 0.05, -15.774], [-7.326, -2.759, -15.792], [-10.268, -1.254, -15.726], [-8.891, -5.612, -15.64], [-8.869, 1.516, -15.607], [-11.699, -4.204, -15.601], [-3.09, -1.297, -15.454], [-4.564, -4.247, -15.374], [-6.012, -7.03, -15.262], [-9.44, -3.312, -14.177], [-6.771, 2.029, -13.93], [-5.353, -1.968, -13.573], [-8.127, -0.729, -13.549], [-2.292, -3.464, -13.418], [-4.318, 0.82, -13.36], [-6.966, -4.725, -13.378], [-3.542, -6.492, -13.262], [-0.643, -0.892, -13.105], [-4.565, -4.169, -12.448], [-6.185, -7.166, -12.404], [-6.171, -0.332, -11.591], [-11.641, -4.077, -11.44], [-9.03, -3.977, -11.44], [-6.596, 2.128, -10.754], [-10.615, -1.27, -10.6], [-1.995, -2.31, -10.608], [-6.246, -2.671, -10.162], [-6.424, -5.675, -10.084], [-8.586, -2.174, -9.073], [-4.533, 2.136, -9.107], [-4.144, -6.265, -9.009], [-8.433, 2.084, -8.984], [-4.03, -2.147, -8.958], [-8.555, -4.277, -7.554], [-8.49, -0.041, -7.554], [-4.221, -4.234, -7.486], [-4.259, 0.029, -7.592], [0.02, 0.044, -7.598], [-10.618, -4.248, -6.001], [-10.618, 0.0, -6.001], [-6.371, -4.248, -6.001], [-6.371, 0.0, -6.001], [-2.124, 0.0, -6.001], [-6.371, 2.124, -4.453], [-10.618, -2.124, -4.453], [-6.371, -6.372, -4.453], [-6.371, -2.124, -4.453], [-2.124, -2.124, -4.453], [-8.495, -6.372, -3.0], [-8.495, -2.124, -3.0], [-4.247, -6.372, -3.0], [-4.247, -2.124, -3.0], [-8.495, 2.124, -3.0], [-8.495, -4.248, -1.547], [-8.495, 0.0, -1.547], [-4.247, -4.248, -1.547], [-4.247, 0.0, -1.547], [0.0, 0.0, -1.547], [-10.618, -4.248, 0.0], [-10.618, 0.0, 0.0], [-6.371, -4.248, 0.0], [-6.371, 0.0, 0.0], [-2.124, 0.0, 0.0], [-6.371, 2.124, 1.548], [-10.618, -2.124, 1.548], [-6.371, -6.372, 1.548], [-6.371, -2.124, 1.548], [-2.124, -2.124, 1.548], [-8.495, -6.372, 3.001], [-8.495, -2.124, 3.001], [-4.247, -6.372, 3.001], [-4.247, -2.124, 3.001], [-8.495, 2.124, 3.001], [-8.495, -4.248, 4.454], [-8.495, 0.0, 4.454], [-4.247, -4.248, 4.454], [-4.247, 0.0, 4.454], [0.0, 0.0, 4.454], [-10.618, -4.248, 6.001], [-10.618, 0.0, 6.001], [-6.371, -4.248, 6.001], [-6.371, 0.0, 6.001], [-2.124, 0.0, 6.001], [-6.426, 2.098, 7.534], [-10.577, -2.104, 7.526], [-6.447, -6.392, 7.559], [-6.288, -2.11, 7.509], [-2.097, -2.118, 7.6], [-8.406, -1.982, 8.913], [-4.248, -6.332, 8.937], [-4.352, 1.932, 9.017], [-4.241, -2.008, 9.049], [-8.467, 2.03, 9.103], [-8.521, -4.245, 10.026], [-12.485, -4.216, 10.316], [-4.371, -4.189, 10.344], [-8.105, -0.084, 10.733], [-4.872, -0.058, 10.761], [-10.369, -3.208, 11.617], [-6.565, -4.966, 11.657], [-1.364, -0.344, 12.405], [-2.843, -3.518, 12.528], [-6.544, -0.396, 13.288], [-8.723, -4.666, 13.354], [-6.346, 2.136, 13.394], [-10.164, -1.392, 13.607], [-8.966, 1.584, 13.515], [-3.635, -1.148, 13.546], [-5.213, -3.852, 13.729], [-6.292, -6.652, 13.723], [-11.857, -3.982, 13.743], [-7.721, -2.52, 14.473], [-4.403, 1.112, 15.432], [-2.754, -3.282, 15.545], [-1.444, -0.461, 15.566], [-4.159, -6.054, 15.746], [-8.455, -0.341, 15.916], [-5.512, -1.731, 15.869], [-7.116, 2.414, 15.852], [-9.905, -3.262, 16.01], [-7.029, -4.723, 15.991], [-9.168, -5.539, 17.516], [-7.671, -2.46, 17.643], [-6.192, 0.369, 17.541], [-6.435, -6.988, 17.284], [-4.789, -3.865, 17.419], [-3.44, -0.992, 17.397], [-12.241, -3.977, 17.384], [-10.641, -0.942, 17.537], [-9.323, 1.841, 17.488], [-9.913, -3.21, 19.197], [-8.464, -0.336, 19.215], [-7.076, 2.485, 19.223], [-7.03, -4.647, 19.246], [-5.6, -1.798, 19.281], [-4.166, 1.026, 19.273], [-4.257, -6.054, 19.178], [-2.821, -3.163, 19.222], [-1.396, -0.351, 19.269], [-9.186, -5.308, 21.318], [-7.804, -2.486, 21.296], [-6.352, 0.359, 21.315], [-6.303, -6.735, 21.397], [-4.897, -3.939, 21.358], [-3.483, -1.093, 21.414], [-11.994, -3.894, 21.373], [-10.601, -1.081, 21.289], [-9.175, 1.751, 21.344], [-4.293, 1.049, 22.978], [-7.118, -4.531, 23.02], [-5.71, -1.746, 22.961], [-1.256, -0.57, 23.208], [-3.956, -6.128, 23.235], [-2.593, -3.223, 23.161], [-7.149, 2.42, 23.128], [-9.928, -3.125, 23.141], [-8.495, -0.29, 23.096]]}}, {"contact_face": "(101)", "contact_strains_percent": [3.7, -4.9], "area_angstrom2": 72.2, "formula": "As21Cu16Hf41In32P18", "electron_barrier_eV": -0.32, "hole_barrier_eV": 1.07, "interface_energy_J_per_m2": -0.19, "rough_electron_barriers_at_the_semiconductors_upper_and_lower_faces_from_the_field_in_its_middle_eV": [-0.37, -0.27], "depth_of_the_deepest_atom_whose_bonding_differs_from_the_bulks_angstrom": 4.5, "k_mesh": [4, 2, 1], "largest_force_eV_per_angstrom": 0.106, "relaxation_settled": true, "thickest_mixed_layer_angstrom": 3.2, "contact_atoms": 57, "contact_atoms_over_3.6_angstrom_from_the_semiconductors": 27, "structure_from_the_learned_potential": {"lattice_angstrom": [[4.247, 4.248, 0.0], [-8.495, 8.496, 0.0], [2.416, -2.391, 39.942]], "species": ["Hf", "Hf", "Hf", "Hf", "Cu", "Cu", "Cu", "Cu", "Hf", "Hf", "As", "Hf", "As", "Hf", "Hf", "Hf", "P", "As", "As", "Hf", "Hf", "As", "In", "In", "In", "In", "P", "P", "P", "P", "In", "In", "In", "In", "As", "As", "As", "As", "In", "In", "In", "In", "P", "P", "P", "P", "In", "In", "In", "In", "As", "As", "As", "As", "In", "In", "In", "In", "P", "P", "P", "P", "In", "In", "In", "In", "As", "As", "As", "As", "In", "In", "In", "In", "P", "P", "P", "In", "In", "P", "In", "Hf", "Hf", "Hf", "As", "As", "As", "Hf", "Hf", "P", "In", "As", "Hf", "Hf", "Hf", "Hf", "Cu", "Cu", "Cu", "Cu", "Hf", "Hf", "Hf", "Hf", "Hf", "Hf", "Hf", "Hf", "Cu", "Cu", "Cu", "Cu", "Hf", "Hf", "Hf", "Hf", "Hf", "Hf", "Hf", "Hf", "Cu", "Cu", "Cu", "Cu", "Hf", "Hf", "Hf", "Hf"], "cartesian_positions_angstrom": [[-4.783, 6.286, -16.79], [2.805, 5.113, -16.22], [-2.553, 8.346, -16.55], [0.713, 2.881, -16.293], [-1.96, 3.669, -15.726], [-5.148, 9.029, -15.719], [-3.277, 10.91, -15.697], [-0.118, 5.45, -15.696], [-0.204, 8.396, -14.378], [-2.378, 6.33, -14.308], [-5.213, 6.864, -14.286], [1.142, 0.365, -14.097], [1.489, 6.112, -14.121], [2.752, 2.902, -13.894], [-3.434, 9.226, -13.557], [-0.544, 3.542, -13.502], [-5.564, 9.172, -12.025], [-2.54, 4.734, -12.086], [-1.641, 8.14, -11.971], [0.55, 6.567, -11.688], [-4.728, 6.493, -11.768], [1.319, 3.96, -11.675], [-3.412, 11.373, -11.467], [-0.691, 1.273, -11.634], [-6.356, 10.584, -9.928], [-2.109, 6.343, -9.868], [0.231, 6.359, -9.036], [-4.473, 6.434, -9.094], [-4.055, 10.725, -8.963], [-0.195, 1.969, -9.024], [-0.007, 8.517, -7.564], [-4.244, 8.534, -7.562], [-0.004, 0.007, -7.467], [0.004, 4.169, -7.584], [-2.124, 8.496, -6.001], [-6.371, 8.496, -6.001], [2.124, 4.248, -6.001], [-2.124, 4.248, -6.001], [-2.124, 6.372, -4.453], [-2.124, 10.62, -4.453], [2.124, 2.124, -4.453], [2.124, 6.372, -4.453], [0.0, 6.372, -3.0], [-4.247, 6.372, -3.0], [-4.247, 10.62, -3.0], [0.0, 2.124, -3.0], [0.0, 8.496, -1.547], [-4.247, 8.496, -1.547], [0.0, 0.0, -1.547], [0.0, 4.248, -1.547], [-2.124, 8.496, 0.0], [-6.371, 8.496, 0.0], [2.124, 4.248, 0.0], [-2.124, 4.248, 0.0], [-2.124, 6.372, 1.548], [-2.124, 10.62, 1.548], [2.124, 2.124, 1.548], [2.124, 6.372, 1.548], [0.0, 6.372, 3.001], [-4.247, 6.372, 3.001], [-4.247, 10.62, 3.001], [0.0, 2.124, 3.001], [0.0, 8.496, 4.454], [-4.247, 8.496, 4.454], [0.0, 0.0, 4.454], [0.0, 4.248, 4.454], [-2.124, 8.496, 6.001], [-6.371, 8.496, 6.001], [2.124, 4.248, 6.001], [-2.124, 4.248, 6.001], [-2.399, 6.37, 7.585], [-2.299, 10.603, 7.598], [2.259, 2.103, 7.505], [2.224, 6.423, 7.53], [0.088, 1.974, 8.988], [-4.475, 6.161, 9.136], [-4.302, 10.825, 9.208], [0.501, 7.707, 9.574], [1.397, 4.435, 9.476], [-1.287, 5.766, 9.96], [-5.236, 8.515, 10.205], [-0.036, 0.201, 10.852], [-0.888, 3.441, 11.041], [-3.437, 5.561, 11.604], [1.326, 2.296, 12.067], [1.996, 5.724, 11.981], [-3.08, 8.181, 12.094], [-0.592, 6.79, 12.287], [-5.667, 8.965, 13.179], [-1.211, 4.582, 13.272], [-4.124, 11.781, 13.592], [-4.007, 4.294, 14.07], [1.426, 4.177, 14.066], [-0.626, 2.017, 14.117], [-2.176, 9.667, 14.108], [-3.767, 7.006, 14.454], [1.099, 6.635, 15.458], [-4.446, 9.801, 15.504], [-6.334, 7.905, 15.512], [-0.963, 4.673, 15.528], [-1.472, 7.276, 16.259], [3.778, 4.005, 16.384], [1.589, 1.941, 16.32], [-3.539, 5.011, 16.646], [0.987, 4.732, 17.362], [-2.22, 10.083, 17.309], [-1.16, 2.607, 17.338], [-4.302, 7.895, 17.342], [-4.85, 10.47, 18.22], [0.403, 7.252, 18.373], [-6.889, 8.426, 18.224], [-1.509, 5.359, 18.35], [-2.104, 7.862, 19.4], [3.282, 4.568, 19.469], [-4.232, 5.721, 19.511], [1.148, 2.441, 19.452], [0.386, 5.347, 20.352], [-2.891, 10.77, 20.355], [-1.767, 3.24, 20.241], [-5.0, 8.619, 20.364], [-5.328, 11.072, 21.742], [-0.177, 7.893, 21.4], [-7.467, 8.945, 21.722], [-2.142, 5.946, 21.432], [-2.692, 8.484, 22.402], [2.631, 5.213, 22.419], [-4.797, 6.311, 22.386], [0.456, 3.116, 22.38]]}, "structure_relaxed_in_r2scan": {"lattice_angstrom": [[4.247, 4.248, 0.0], [-8.495, 8.496, 0.0], [2.443, -2.408, 39.957]], "species": ["Hf", "Hf", "Hf", "Hf", "Cu", "Cu", "Cu", "Cu", "Hf", "Hf", "As", "Hf", "As", "Hf", "Hf", "Hf", "P", "As", "As", "Hf", "Hf", "As", "In", "In", "In", "In", "P", "P", "P", "P", "In", "In", "In", "In", "As", "As", "As", "As", "In", "In", "In", "In", "P", "P", "P", "P", "In", "In", "In", "In", "As", "As", "As", "As", "In", "In", "In", "In", "P", "P", "P", "P", "In", "In", "In", "In", "As", "As", "As", "As", "In", "In", "In", "In", "P", "P", "P", "In", "In", "P", "In", "Hf", "Hf", "Hf", "As", "As", "As", "Hf", "Hf", "P", "In", "As", "Hf", "Hf", "Hf", "Hf", "Cu", "Cu", "Cu", "Cu", "Hf", "Hf", "Hf", "Hf", "Hf", "Hf", "Hf", "Hf", "Cu", "Cu", "Cu", "Cu", "Hf", "Hf", "Hf", "Hf", "Hf", "Hf", "Hf", "Hf", "Cu", "Cu", "Cu", "Cu", "Hf", "Hf", "Hf", "Hf"], "cartesian_positions_angstrom": [[-4.782, 6.264, -16.771], [2.779, 5.146, -16.191], [-2.571, 8.334, -16.555], [0.663, 2.934, -16.333], [-1.976, 3.687, -15.702], [-5.142, 9.029, -15.697], [-3.294, 10.892, -15.627], [-0.173, 5.538, -15.705], [-0.271, 8.367, -14.38], [-2.433, 6.299, -14.331], [-5.284, 6.862, -14.278], [1.098, 0.439, -14.141], [1.451, 6.14, -14.112], [2.775, 2.909, -13.983], [-3.515, 9.138, -13.476], [-0.413, 3.644, -13.514], [-5.675, 9.108, -11.95], [-2.567, 4.698, -12.118], [-1.685, 8.115, -11.955], [0.48, 6.568, -11.711], [-4.703, 6.431, -11.778], [1.406, 3.972, -11.647], [-3.428, 11.361, -11.513], [-0.694, 1.378, -11.652], [-6.334, 10.588, -9.908], [-2.112, 6.319, -9.873], [0.244, 6.341, -9.038], [-4.477, 6.419, -9.081], [-4.023, 10.736, -8.974], [-0.183, 1.986, -9.02], [-0.011, 8.504, -7.582], [-4.24, 8.535, -7.588], [-0.004, 0.008, -7.485], [0.012, 4.165, -7.597], [-2.124, 8.496, -6.001], [-6.371, 8.496, -6.001], [2.124, 4.248, -6.001], [-2.124, 4.248, -6.001], [-2.124, 6.372, -4.453], [-2.124, 10.62, -4.453], [2.124, 2.124, -4.453], [2.124, 6.372, -4.453], [0.0, 6.372, -3.0], [-4.247, 6.372, -3.0], [-4.247, 10.62, -3.0], [0.0, 2.124, -3.0], [0.0, 8.496, -1.547], [-4.247, 8.496, -1.547], [0.0, 0.0, -1.547], [0.0, 4.248, -1.547], [-2.124, 8.496, 0.0], [-6.371, 8.496, 0.0], [2.124, 4.248, 0.0], [-2.124, 4.248, 0.0], [-2.124, 6.372, 1.548], [-2.124, 10.62, 1.548], [2.124, 2.124, 1.548], [2.124, 6.372, 1.548], [0.0, 6.372, 3.001], [-4.247, 6.372, 3.001], [-4.247, 10.62, 3.001], [0.0, 2.124, 3.001], [0.0, 8.496, 4.454], [-4.247, 8.496, 4.454], [0.0, 0.0, 4.454], [0.0, 4.248, 4.454], [-2.124, 8.496, 6.001], [-6.371, 8.496, 6.001], [2.124, 4.248, 6.001], [-2.124, 4.248, 6.001], [-2.405, 6.367, 7.606], [-2.316, 10.586, 7.628], [2.224, 2.088, 7.525], [2.158, 6.44, 7.536], [0.026, 2.029, 9.004], [-4.48, 6.17, 9.12], [-4.326, 10.787, 9.218], [0.559, 7.737, 9.588], [1.436, 4.403, 9.432], [-1.247, 5.758, 9.938], [-5.262, 8.48, 10.203], [-0.058, 0.206, 10.837], [-0.782, 3.504, 11.193], [-3.368, 5.581, 11.645], [1.356, 2.251, 12.127], [2.008, 5.761, 11.944], [-3.097, 8.223, 12.086], [-0.601, 6.844, 12.246], [-5.626, 8.898, 13.194], [-1.291, 4.723, 13.369], [-4.148, 11.822, 13.6], [-4.047, 4.299, 14.047], [1.399, 4.225, 14.068], [-0.636, 2.041, 14.132], [-2.192, 9.693, 14.124], [-3.72, 6.945, 14.436], [1.098, 6.651, 15.483], [-4.413, 9.758, 15.511], [-6.318, 7.878, 15.522], [-0.971, 4.684, 15.587], [-1.462, 7.267, 16.28], [3.788, 4.019, 16.378], [1.611, 1.934, 16.291], [-3.569, 5.013, 16.634], [1.043, 4.699, 17.368], [-2.203, 10.059, 17.373], [-1.123, 2.596, 17.354], [-4.295, 7.882, 17.369], [-4.866, 10.468, 18.178], [0.437, 7.239, 18.338], [-6.878, 8.435, 18.183], [-1.488, 5.318, 18.245], [-2.094, 7.84, 19.439], [3.27, 4.575, 19.465], [-4.213, 5.71, 19.53], [1.148, 2.437, 19.446], [0.373, 5.34, 20.349], [-2.852, 10.738, 20.39], [-1.756, 3.218, 20.273], [-4.962, 8.593, 20.368], [-5.3, 11.074, 21.762], [-0.202, 7.894, 21.492], [-7.471, 8.924, 21.736], [-2.165, 5.982, 21.544], [-2.709, 8.509, 22.46], [2.633, 5.2, 22.393], [-4.795, 6.312, 22.436], [0.467, 3.093, 22.377]]}}, {"contact_face": "(101)", "contact_strains_percent": [2.2, -3.5], "area_angstrom2": 54.1, "formula": "As16Cu12Hf31In24P13", "electron_barrier_eV": -0.13, "hole_barrier_eV": 0.89, "interface_energy_J_per_m2": 0.05, "rough_electron_barriers_at_the_semiconductors_upper_and_lower_faces_from_the_field_in_its_middle_eV": [0.07, -0.34], "k_mesh": [6, 4, 1], "largest_force_eV_per_angstrom": 0.084, "relaxation_settled": true, "thickest_mixed_layer_angstrom": 2.5, "contact_atoms": 43, "contact_atoms_over_3.6_angstrom_from_the_semiconductors": 24, "structure_from_the_learned_potential": {"lattice_angstrom": [[4.247, 4.248, 0.0], [-8.495, 4.248, 0.0], [-1.507, 1.358, 40.266]], "species": ["Hf", "Hf", "Hf", "Cu", "Cu", "Cu", "Hf", "Hf", "Hf", "Hf", "Hf", "P", "As", "Hf", "As", "As", "Hf", "In", "In", "In", "P", "P", "P", "In", "In", "In", "As", "As", "As", "In", "In", "In", "P", "P", "P", "In", "In", "In", "As", "As", "As", "In", "In", "In", "P", "P", "P", "In", "In", "In", "As", "As", "As", "In", "In", "In", "P", "P", "P", "In", "In", "Hf", "As", "In", "As", "As", "As", "Hf", "Hf", "Hf", "Hf", "Hf", "Cu", "Cu", "Cu", "Hf", "Hf", "Hf", "Hf", "Hf", "Hf", "Cu", "Cu", "Cu", "Hf", "Hf", "Hf", "Hf", "Hf", "Hf", "Cu", "Cu", "Cu", "Hf", "Hf", "Hf"], "cartesian_positions_angstrom": [[0.608, 2.487, -16.48], [-4.908, 5.469, -16.595], [-2.133, 4.042, -16.552], [-7.343, 4.226, -15.905], [-4.564, 2.909, -15.655], [-1.977, 1.516, -15.844], [0.024, 4.608, -14.421], [2.835, 3.446, -14.608], [-2.732, 6.204, -14.464], [-5.312, 4.916, -13.521], [-2.385, 3.02, -13.546], [-4.813, 2.509, -13.28], [-7.765, 4.357, -13.502], [0.468, 2.38, -12.309], [1.834, 4.624, -12.266], [-3.106, 5.077, -11.973], [-4.626, 7.226, -11.522], [-2.203, 2.558, -10.575], [-6.365, 5.168, -10.402], [-2.003, 6.629, -10.048], [-4.404, 6.391, -8.96], [-4.077, 2.062, -8.904], [-0.006, 2.106, -9.243], [-4.245, 4.232, -7.5], [-0.041, 0.06, -7.555], [0.038, 4.115, -7.556], [-6.371, 4.248, -6.001], [2.124, 4.248, -6.001], [-2.124, 4.248, -6.001], [-2.124, 6.372, -4.453], [-6.371, 6.372, -4.453], [-2.124, 2.124, -4.453], [-4.247, 2.124, -3.0], [-4.247, 6.372, -3.0], [0.0, 2.124, -3.0], [-4.247, 4.248, -1.547], [0.0, 0.0, -1.547], [0.0, 4.248, -1.547], [-6.371, 4.248, 0.0], [2.124, 4.248, 0.0], [-2.124, 4.248, 0.0], [-2.124, 6.372, 1.548], [-6.371, 6.372, 1.548], [-2.124, 2.124, 1.548], [-4.247, 2.124, 3.001], [-4.247, 6.372, 3.001], [0.0, 2.124, 3.001], [-4.247, 4.248, 4.454], [0.0, 0.0, 4.454], [0.0, 4.248, 4.454], [-6.371, 4.248, 6.001], [2.124, 4.248, 6.001], [-2.124, 4.248, 6.001], [-2.052, 6.371, 7.518], [-6.414, 6.4, 7.546], [-2.162, 2.097, 7.582], [-4.214, 6.35, 8.874], [-0.026, 2.333, 9.088], [-0.042, 6.122, 9.115], [-3.73, 4.194, 10.22], [-8.373, 4.252, 10.221], [-0.701, 4.187, 10.838], [-6.02, 4.463, 11.821], [2.006, 4.583, 11.777], [-1.386, 6.207, 12.34], [-4.568, 6.955, 12.972], [-1.438, 2.668, 13.241], [-3.524, 4.497, 13.332], [1.316, 2.155, 13.556], [0.375, 5.708, 14.307], [-6.574, 3.395, 14.389], [3.319, 4.602, 14.647], [-4.791, 6.18, 15.348], [-2.02, 5.248, 15.678], [1.046, 3.63, 15.805], [-1.568, 2.664, 16.276], [-4.388, 3.842, 16.407], [-7.196, 5.406, 16.552], [-2.789, 6.862, 17.516], [2.982, 4.031, 17.592], [0.104, 5.399, 17.53], [-2.436, 4.276, 18.332], [-5.167, 5.63, 18.426], [0.296, 2.869, 18.385], [-4.849, 3.253, 19.652], [-7.654, 4.728, 19.672], [-2.018, 1.895, 19.637], [-3.204, 6.014, 20.482], [2.467, 3.202, 20.491], [-0.395, 4.579, 20.518], [-2.857, 3.639, 21.797], [-5.55, 5.03, 21.738], [0.047, 2.234, 21.794], [-1.099, 6.679, 22.64], [-3.838, 8.15, 22.576], [1.741, 5.31, 22.584]]}, "structure_relaxed_in_r2scan": {"lattice_angstrom": [[4.247, 4.248, 0.0], [-8.495, 4.248, 0.0], [-1.402, 1.424, 40.292]], "species": ["Hf", "Hf", "Hf", "Cu", "Cu", "Cu", "Hf", "Hf", "Hf", "Hf", "Hf", "P", "As", "Hf", "As", "As", "Hf", "In", "In", "In", "P", "P", "P", "In", "In", "In", "As", "As", "As", "In", "In", "In", "P", "P", "P", "In", "In", "In", "As", "As", "As", "In", "In", "In", "P", "P", "P", "In", "In", "In", "As", "As", "As", "In", "In", "In", "P", "P", "P", "In", "In", "Hf", "As", "In", "As", "As", "As", "Hf", "Hf", "Hf", "Hf", "Hf", "Cu", "Cu", "Cu", "Hf", "Hf", "Hf", "Hf", "Hf", "Hf", "Cu", "Cu", "Cu", "Hf", "Hf", "Hf", "Hf", "Hf", "Hf", "Cu", "Cu", "Cu", "Hf", "Hf", "Hf"], "cartesian_positions_angstrom": [[0.574, 2.421, -16.29], [-4.914, 5.488, -16.629], [-2.132, 4.044, -16.521], [-7.287, 4.17, -15.932], [-4.562, 2.881, -15.695], [-2.065, 1.507, -15.859], [0.021, 4.609, -14.4], [2.889, 3.472, -14.665], [-2.727, 6.222, -14.471], [-5.288, 4.921, -13.584], [-2.382, 2.991, -13.526], [-4.816, 2.503, -13.292], [-7.767, 4.492, -13.551], [0.346, 2.355, -12.132], [1.842, 4.531, -12.314], [-3.108, 5.077, -11.971], [-4.599, 7.247, -11.596], [-2.26, 2.483, -10.556], [-6.288, 5.145, -10.49], [-2.013, 6.642, -10.065], [-4.382, 6.404, -8.972], [-4.106, 2.069, -8.868], [0.019, 2.089, -9.262], [-4.247, 4.268, -7.511], [-0.035, 0.07, -7.586], [0.035, 4.083, -7.581], [-6.371, 4.248, -6.001], [2.124, 4.248, -6.001], [-2.124, 4.248, -6.001], [-2.124, 6.372, -4.453], [-6.371, 6.372, -4.453], [-2.124, 2.124, -4.453], [-4.247, 2.124, -3.0], [-4.247, 6.372, -3.0], [0.0, 2.124, -3.0], [-4.247, 4.248, -1.547], [0.0, 0.0, -1.547], [0.0, 4.248, -1.547], [-6.371, 4.248, 0.0], [2.124, 4.248, 0.0], [-2.124, 4.248, 0.0], [-2.124, 6.372, 1.548], [-6.371, 6.372, 1.548], [-2.124, 2.124, 1.548], [-4.247, 2.124, 3.001], [-4.247, 6.372, 3.001], [0.0, 2.124, 3.001], [-4.247, 4.248, 4.454], [0.0, 0.0, 4.454], [0.0, 4.248, 4.454], [-6.371, 4.248, 6.001], [2.124, 4.248, 6.001], [-2.124, 4.248, 6.001], [-2.084, 6.373, 7.538], [-6.436, 6.394, 7.547], [-2.177, 2.094, 7.585], [-4.251, 6.346, 8.879], [-0.055, 2.313, 9.072], [-0.045, 6.15, 9.122], [-3.803, 4.222, 10.29], [-8.481, 4.244, 10.27], [-0.751, 4.196, 10.756], [-6.109, 4.523, 11.766], [1.898, 4.602, 11.812], [-1.377, 6.213, 12.326], [-4.549, 6.947, 13.017], [-1.383, 2.699, 13.209], [-3.461, 4.528, 13.387], [1.372, 2.141, 13.553], [0.345, 5.75, 14.355], [-6.576, 3.371, 14.384], [3.303, 4.636, 14.601], [-4.832, 6.271, 15.466], [-2.022, 5.24, 15.705], [1.079, 3.621, 15.791], [-1.588, 2.666, 16.224], [-4.399, 3.858, 16.425], [-7.224, 5.384, 16.549], [-2.772, 6.867, 17.559], [2.957, 4.052, 17.617], [0.11, 5.417, 17.56], [-2.39, 4.257, 18.301], [-5.161, 5.66, 18.366], [0.3, 2.875, 18.351], [-4.822, 3.274, 19.648], [-7.627, 4.728, 19.658], [-1.984, 1.911, 19.634], [-3.142, 6.022, 20.524], [2.529, 3.202, 20.538], [-0.311, 4.584, 20.548], [-2.69, 3.689, 21.88], [-5.472, 5.02, 21.837], [0.054, 2.294, 21.882], [-1.006, 6.648, 22.635], [-3.747, 8.172, 22.558], [1.836, 5.344, 22.554]]}}, {"contact_face": "(001)", "contact_strains_percent": [-4.9, -4.9], "area_angstrom2": 36.1, "formula": "As10Cu8Hf23In16P9", "electron_barrier_eV": -0.45, "hole_barrier_eV": 1.2, "interface_energy_J_per_m2": -0.13, "rough_electron_barriers_at_the_semiconductors_upper_and_lower_faces_from_the_field_in_its_middle_eV": [-0.19, -0.71], "k_mesh": [4, 4, 1], "largest_force_eV_per_angstrom": 0.106, "relaxation_settled": true, "thickest_mixed_layer_angstrom": 2.9, "contact_atoms": 31, "contact_atoms_over_3.6_angstrom_from_the_semiconductors": 15, "structure_from_the_learned_potential": {"lattice_angstrom": [[4.247, 4.248, 0.0], [-4.247, 4.248, 0.0], [-3.848, 0.006, 40.61]], "species": ["Hf", "Hf", "Hf", "Hf", "As", "As", "Hf", "Hf", "In", "In", "Hf", "P", "P", "In", "In", "As", "As", "In", "In", "P", "P", "In", "In", "As", "As", "In", "In", "P", "P", "In", "In", "As", "As", "In", "In", "P", "P", "In", "In", "Hf", "As", "P", "Hf", "Hf", "Hf", "As", "Hf", "Hf", "Hf", "Hf", "Cu", "Cu", "Cu", "Cu", "Hf", "Hf", "Hf", "Hf", "Hf", "Hf", "Hf", "Hf", "Cu", "Cu", "Cu", "Cu"], "cartesian_positions_angstrom": [[0.003, 0.021, -15.291], [-2.125, 2.148, -15.269], [2.126, 2.148, -15.268], [0.002, 4.271, -15.241], [0.001, 2.117, -13.339], [-0.001, 6.426, -13.339], [2.127, 4.268, -12.954], [-2.121, 4.266, -12.951], [2.116, 2.141, -10.74], [-2.119, 2.138, -10.739], [0.001, 0.008, -10.639], [-0.001, 6.446, -9.063], [-0.002, 2.056, -9.053], [-0.0, -0.001, -7.454], [-0.001, 4.257, -7.587], [2.124, 4.248, -6.001], [-2.124, 4.248, -6.001], [2.124, 2.124, -4.453], [2.124, 6.372, -4.453], [0.0, 6.372, -3.0], [0.0, 2.124, -3.0], [0.0, 0.0, -1.547], [0.0, 4.248, -1.547], [2.124, 4.248, 0.0], [-2.124, 4.248, 0.0], [2.124, 2.124, 1.548], [2.124, 6.372, 1.548], [0.0, 6.372, 3.001], [0.0, 2.124, 3.001], [0.0, 0.0, 4.454], [0.0, 4.248, 4.454], [2.124, 4.248, 6.001], [-2.124, 4.248, 6.001], [2.089, 2.095, 7.566], [2.246, 6.402, 7.498], [0.088, 6.297, 8.854], [-0.059, 1.91, 9.194], [0.643, 4.192, 10.262], [-0.462, 7.871, 10.771], [-1.723, 2.154, 11.346], [-1.718, 4.772, 11.56], [0.322, 2.122, 12.715], [0.449, 4.52, 13.456], [-3.576, 4.012, 13.534], [-1.662, 6.466, 13.69], [-1.882, 2.073, 14.179], [0.428, 2.147, 15.696], [2.525, 4.267, 15.904], [-1.695, 4.29, 15.909], [0.352, 6.408, 16.069], [0.414, 4.122, 17.678], [-1.911, 6.405, 17.694], [-1.583, 2.147, 17.672], [-3.839, 4.434, 17.674], [2.524, 4.273, 19.486], [0.401, 6.4, 19.455], [0.395, 2.154, 19.57], [-1.723, 4.28, 19.482], [0.399, 4.29, 21.728], [-1.711, 6.4, 21.72], [-1.738, 2.152, 21.72], [-3.846, 4.262, 21.714], [-1.743, 4.277, 23.547], [0.398, 2.133, 23.513], [0.399, 6.418, 23.539], [2.545, 4.278, 23.546]]}, "structure_relaxed_in_r2scan": {"lattice_angstrom": [[4.247, 4.248, 0.0], [-4.247, 4.248, 0.0], [-3.832, 0.008, 40.671]], "species": ["Hf", "Hf", "Hf", "Hf", "As", "As", "Hf", "Hf", "In", "In", "Hf", "P", "P", "In", "In", "As", "As", "In", "In", "P", "P", "In", "In", "As", "As", "In", "In", "P", "P", "In", "In", "As", "As", "In", "In", "P", "P", "In", "In", "Hf", "As", "P", "Hf", "Hf", "Hf", "As", "Hf", "Hf", "Hf", "Hf", "Cu", "Cu", "Cu", "Cu", "Hf", "Hf", "Hf", "Hf", "Hf", "Hf", "Hf", "Hf", "Cu", "Cu", "Cu", "Cu"], "cartesian_positions_angstrom": [[0.003, 0.012, -15.342], [-2.128, 2.129, -15.271], [2.124, 2.141, -15.277], [-0.01, 4.258, -15.213], [0.009, 2.099, -13.372], [-0.002, 6.427, -13.383], [2.173, 4.272, -12.933], [-2.177, 4.245, -12.928], [2.129, 2.133, -10.763], [-2.123, 2.133, -10.749], [0.003, 0.012, -10.636], [0.0, 6.44, -9.048], [0.003, 2.069, -9.047], [0.0, 0.005, -7.464], [0.0, 4.255, -7.606], [2.124, 4.248, -6.001], [-2.124, 4.248, -6.001], [2.124, 2.124, -4.453], [2.124, 6.372, -4.453], [0.0, 6.372, -3.0], [0.0, 2.124, -3.0], [0.0, 0.0, -1.547], [0.0, 4.248, -1.547], [2.124, 4.248, 0.0], [-2.124, 4.248, 0.0], [2.124, 2.124, 1.548], [2.124, 6.372, 1.548], [0.0, 6.372, 3.001], [0.0, 2.124, 3.001], [0.0, 0.0, 4.454], [0.0, 4.248, 4.454], [2.124, 4.248, 6.001], [-2.124, 4.248, 6.001], [2.07, 2.096, 7.559], [2.227, 6.412, 7.542], [0.034, 6.291, 8.819], [-0.018, 1.909, 9.169], [0.715, 4.201, 10.164], [-0.561, 7.64, 10.875], [-1.624, 2.068, 11.282], [-1.685, 4.734, 11.509], [0.296, 2.128, 12.787], [0.53, 4.575, 13.382], [-3.587, 3.965, 13.517], [-1.652, 6.425, 13.682], [-1.852, 2.081, 14.202], [0.458, 2.151, 15.679], [2.53, 4.292, 15.956], [-1.696, 4.246, 15.954], [0.309, 6.396, 15.99], [0.429, 4.102, 17.687], [-1.925, 6.396, 17.69], [-1.588, 2.131, 17.715], [-3.831, 4.443, 17.692], [2.522, 4.254, 19.557], [0.413, 6.392, 19.453], [0.408, 2.133, 19.592], [-1.701, 4.268, 19.548], [0.411, 4.285, 21.793], [-1.705, 6.386, 21.764], [-1.729, 2.146, 21.77], [-3.843, 4.246, 21.745], [-1.747, 4.27, 23.588], [0.402, 2.115, 23.559], [0.408, 6.426, 23.594], [2.572, 4.268, 23.586]]}}], "notes_on_the_results": {"notes": ["in cells 1, 2, 3 and 4 the two interfaces together are rich in the semiconductor's anions, as the search could choose among a face's endings and add atoms; a real contact with fewer to draw on could have another barrier", "the chemical potentials given are in the middle of the range that the two crystals allow; the search could add or remove atoms at those, as if from a reservoir, and the interface energy includes what that gained; had the two crystals been their only source, with pure elements left over, the same cells would give about 0.4 J/m², or less if those elements reacted in turn", "at electron barriers under 0.10 eV the Fermi level is inside r²SCAN's own conduction band, whose electrons may hold the barrier up", "in all of its cells the two crystals have mixed, so the interface isn't abrupt: the barrier there is that of the mixed layer found, and not of the contact's own crystal and face, and the interface energy includes the heat of that reaction, as far as this thin cell and short search let it go"]}, "run_times": ["structure search with the learned potential PET-MAD, 5 runs (66 to 161 atoms): 435 to 808 s each on 16 vCPUs (AMD EPYC).", "r²SCAN relaxation in our DFT code, 4 runs (66 to 157 atoms): 74 to 651 s each on 16 vCPUs (AMD EPYC).", "r²SCAN single point in our DFT code (157 atoms): 935 s on 60 vCPUs (AMD EPYC).", "r²SCAN single point in our DFT code, 3 runs (66 to 128 atoms): 170 to 313 s each on 16 vCPUs (AMD EPYC)."]}